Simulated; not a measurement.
{"series": "Interstitial B at the perfect 60° dislocation (glide set) in diamond-cubic elements", "what_changes": "the host", "about": "These values are gathered from the members' own records, and the series may have further members that aren't given here. A pair of members is compared in the methods that have both. The methods disagree on it if two put it in opposite orders, each by more than any stated margin, and it's otherwise too close to tell if one is within that margin. Signs are counted likewise. A percentage is null where the mean size is within the margin. Agreement between methods doesn't show that they're right.", "quantities": [{"quantity": "the binding energy at the best place found, with the Fermi level at mid-gap unless a note says otherwise, in eV (positive for attraction)", "methods_and_checks": ["Plane-wave PAW DFT, on periodic arrays of dislocations 1 to 4 nm apart. r²SCAN relaxed the structures, and the other methods are single points. This kind of calculation missed its small check against measurements. In Si, r²SCAN binds neutral O 44% and neutral B 90% more strongly than measured, and neutral Au 53% more weakly, though measurements average over sites. A weaker check of sites, mostly against images of nitride alloys, passed with 9 of 10: in eight cases in GaN, AlN and diamond (four from one experiment) r²SCAN puts the solute on the observed side of the core, as its size alone would, and in GaN it picks the dislocation that gathers more Al, but not the one that gathers more Mg. Binding energies in other hosts, and the charge levels, are unchecked."], "members": [{"member": "diamond", "note": "Its charge is −1 at the core and −1 in the perfect crystal.", "r²SCAN": 9.03, "HSE06": 9.1, "dielectric-dependent r²SCAN hybrid": 9.24}, {"member": "Si", "note": "Its charge is −1 at the core and +1 in the perfect crystal. In r²SCAN the clean cell would itself take up charge at that Fermi level, so the neutral line isn't the true reference there.", "r²SCAN": 2.3, "HSE06": 2.19, "dielectric-dependent r²SCAN hybrid": 2.33}], "agreement": {"margin": 0.03, "all methods": {"on_each_member's_sign": {"agree": 2, "disagree": 0}, "on_each_pair's_order": {"agree": 1, "disagree": 0}}, "HSE06 against r²SCAN": {"on_each_member's_sign": {"agree": 2, "disagree": 0}, "on_each_pair's_order": {"agree": 1, "disagree": 0}, "mean_difference": -0.02, "mean_absolute_difference_as_percent_of_the_mean_size": 1.6, "mean_absolute_difference_in_changes_between_members_as_percent_of_their_mean_size": 2.7}, "dielectric-dependent r²SCAN hybrid against r²SCAN": {"on_each_member's_sign": {"agree": 2, "disagree": 0}, "on_each_pair's_order": {"agree": 1, "disagree": 0}, "mean_difference": 0.12, "mean_absolute_difference_as_percent_of_the_mean_size": 2.1, "mean_absolute_difference_in_changes_between_members_as_percent_of_their_mean_size": 2.7}}}]}